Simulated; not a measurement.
{"series": "Loss of NMe2 from M(NMe2)(OiPr)3 as a radical, in the gas", "what_changes": "the central atom, M", "about": "These values are gathered from the members' own records, and the series may have further members that aren't given here. A pair of members is compared in the methods that have both. The methods disagree on it if two put it in opposite orders, each by more than any stated margin, and it's otherwise too close to tell if one is within that margin. Signs are counted likewise. A percentage is null where the mean size is within the margin. Agreement between methods doesn't show that they're right.", "quantities": [{"quantity": "the reaction's enthalpy at 298 K, in kJ/mol", "methods_and_checks": [{"for": ["Ti(NMe2)(OiPr)3", "Zr(NMe2)(OiPr)3", "Hf(NMe2)(OiPr)3"], "about": "Single points, in Gaussian bases, on PBE0-D3(BJ) structures, with shared vibrational and spin–orbit terms. CCSD(T) is in a triple-zeta basis, with MP2's correction to quadruple zeta. A member may never have been made. The check that follows covers only the members that are marked as within it. On 30 measured transition metals' bond enthalpies (nearly all to F, Cl or methyl, and none of them to Zr or Hf), ωB97M-V is off by a mean of 18 kJ/mol (4.8%), and passes the marks that were set beforehand."}, {"for": ["Si(NMe2)(OiPr)3", "Ge(NMe2)(OiPr)3", "Sn(NMe2)(OiPr)3"], "about": "Single points, in Gaussian bases, on PBE0-D3(BJ) structures, with shared vibrational and spin–orbit terms. CCSD(T) is in a triple-zeta basis, with MP2's correction to quadruple zeta. A member may never have been made. The check that follows covers only the members that are marked as within it. On 36 measured main-group bond enthalpies (nearly all to H, halogens or alkyls, and none of them to Ga or In), ωB97M-V is off by a mean of 10 kJ/mol (3.1%), and passes the marks that were set beforehand."}], "members": [{"member": "Ti(NMe2)(OiPr)3", "ωB97M-V": 287.4, "PBE0-D3(BJ)": 289.7, "r²SCAN-D4": 301.8, "ωB97M(2)": 307.0}, {"member": "Zr(NMe2)(OiPr)3", "ωB97M-V": 357.1, "PBE0-D3(BJ)": 345.5, "r²SCAN-D4": 333.7, "ωB97M(2)": 358.5}, {"member": "Hf(NMe2)(OiPr)3", "ωB97M-V": 379.7, "PBE0-D3(BJ)": 363.4, "r²SCAN-D4": 352.2, "ωB97M(2)": 381.4}, {"member": "Si(NMe2)(OiPr)3", "ωB97M-V": 440.9, "PBE0-D3(BJ)": 409.7, "r²SCAN-D4": 394.2, "ωB97M(2)": 437.7, "CCSD(T)": 437.2}, {"member": "Ge(NMe2)(OiPr)3", "ωB97M-V": 319.2, "PBE0-D3(BJ)": 303.1, "r²SCAN-D4": 283.3, "ωB97M(2)": 328.9}, {"member": "Sn(NMe2)(OiPr)3", "ωB97M-V": 248.1, "PBE0-D3(BJ)": 229.9, "r²SCAN-D4": 209.0, "ωB97M(2)": 256.6}], "agreement": {"margin": 4.0, "all methods": {"on_each_member's_sign": {"agree": 6, "disagree": 0}, "on_each_pair's_order": {"agree": 14, "disagree": 1}}, "PBE0-D3(BJ) against ωB97M-V": {"on_each_member's_sign": {"agree": 6, "disagree": 0}, "on_each_pair's_order": {"agree": 15, "disagree": 0}, "mean_difference": -15.2, "mean_absolute_difference_as_percent_of_the_mean_size": 4.7, "mean_absolute_difference_in_changes_between_members_as_percent_of_their_mean_size": 14.7}, "r²SCAN-D4 against ωB97M-V": {"on_each_member's_sign": {"agree": 6, "disagree": 0}, "on_each_pair's_order": {"agree": 14, "disagree": 1}, "mean_difference": -26.4, "mean_absolute_difference_as_percent_of_the_mean_size": 9.2, "mean_absolute_difference_in_changes_between_members_as_percent_of_their_mean_size": 28.2}, "ωB97M(2) against ωB97M-V": {"on_each_member's_sign": {"agree": 6, "disagree": 0}, "on_each_pair's_order": {"agree": 15, "disagree": 0}, "mean_difference": 6.28, "mean_absolute_difference_as_percent_of_the_mean_size": 2.2, "mean_absolute_difference_in_changes_between_members_as_percent_of_their_mean_size": 11.4}}}, {"quantity": "the length of the bond that breaks, in Å", "methods_and_checks": ["Relaxed in PBE0-D3(BJ), in the DFT code. On 33 measured gas-phase bond lengths, PBE0-D3(BJ) is off by a mean of 0.009 Å (0.5%), and passes the marks that were set beforehand."], "members": [{"member": "Ti(NMe2)(OiPr)3", "PBE0-D3(BJ)": 1.888}, {"member": "Zr(NMe2)(OiPr)3", "PBE0-D3(BJ)": 2.043}, {"member": "Hf(NMe2)(OiPr)3", "PBE0-D3(BJ)": 2.031}, {"member": "Si(NMe2)(OiPr)3", "PBE0-D3(BJ)": 1.703}, {"member": "Ge(NMe2)(OiPr)3", "PBE0-D3(BJ)": 1.8}, {"member": "Sn(NMe2)(OiPr)3", "PBE0-D3(BJ)": 2.0}]}]}